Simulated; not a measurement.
{"formula": "KLi2NpBr6", "space_group": "R3", "property": "magnetic ordering temperature, exchange couplings and magnons", "method": {"name": "r²SCAN+U (U = 1 eV on Np) fit to collinear orders' energies, with a classical Monte Carlo", "program": "The DFT code and UppASD 6.0.2", "known_error": "Our tests had too few crystals with such spins to give its error."}, "notes": ["These values belong to the calculated collinear order, which may well not be the real one, and another order would have others.", "The couplings are from the energies of collinear orders, with the relaxed crystal held. 10 runs were made, in cells of up to 40 atoms. The k-meshes have 12 to 25 points.", "The Curie–Weiss temperature is much rougher than an ordering temperature, and can have the wrong sign where couplings compete.", "With the same couplings, quantum spins S would have mean-field and Curie–Weiss temperatures (S + 1)/S times as large as these classical ones.", "With a U the couplings and magnons may still be too strong. Classical spins order too low, which can hide that in the temperature.", "The remaining notes are on the crystal's structure and ground state.", "The ground state's moments on neptunium are the spins alone, without the orbital moments that spin–orbit coupling brings. The real moments on neptunium, and their order, may be quite different, or they may vanish.", "r²SCAN+U can choose the wrong magnetic order, or give one to a crystal that really has none."], "caution": "Some of these results are doubtful; see the notes after them.", "structure": {"cell": {"a": 7.309, "c": 19.788}, "sites": [["K", "3a", 0, 0, 0], ["Li", "3a", 0, 0, 0.2108], ["Li", "3a", 0, 0, 0.7147], ["Np", "3a", 0, 0, 0.5179], ["Br", "9b", 0.0006, 0.3596, 0.4534], ["Br", "9b", 0.084, 0.7437, 0.284]], "relaxed_in": "r²SCAN+U (U = 1 eV on Np)", "starting_structure": "a calculated one from the Alexandria database"}, "values": {"curie_temperature_K": null}, "ground_state": {"method": "r²SCAN+U", "program": "dft", "energy_above_hull_meV_per_atom": 49, "magnetic_order": "ferromagnetic", "kind_of_order_is_decided_in_this_method": false}, "notes_on_the_results": {"notes": ["Because of the f moments of Np, none of the figures below is given as a value.", "They are fitted to E = −Σ J e·e over pairs of unit vectors, so a positive J favours parallel spins. There are 2 couplings, out to 7.8 Å, which take in those of longer bonds. The fit misses the energies by 0.00 meV per spin, where those energies span 0.13 meV per spin. The spins are Np 4.0 μB, by the orders' net moments. Spin–orbit coupling is left out, and the functional describes the f moments of Np badly, so what follows may be far from the truth.", "The chief couplings in meV, each with the first atom's number of such neighbours: Np–Np +0.01 (6 at 7.31 Å), +0.02 (6 at 7.83 Å).", "All of one atom's couplings add up to: Np +0.20 meV.", "In the model this order is stable against every small turn, so no spiral, canting or other order lies lower.", "In a classical Monte Carlo (UppASD) it orders at 0.61 K, against 0.78 K in mean field. The Curie–Weiss temperature is +0.78 K for these classical spins.", "Magnons, by UppASD's linear spin-wave theory without anisotropy: their band is 0.14 meV wide, and the stiffness D of ħω = Dq² is 0.94 meV Å², the geometric mean of three principal values that run from 0.78 to 1.4. That is an exchange stiffness A of 0.00 pJ/m.", "The remaining notes are on the crystal's structure and ground state.", "The magnetic order is undecided, since the lowest states are too close to rank with confidence. The spins lie 7.3 Å or more apart and hardly couple, so they would be paramagnetic at all but the lowest temperatures."]}, "run_times": {"this_property": ["r²SCAN+U single point, 8 runs (spin-polarised): from 12 s (20 atoms, 18 k-points) to 4.2 min (40 atoms, 12 k-points) on 16 vCPUs, summing to 14 min.", "r²SCAN+U single point, 2 runs (20 atoms, 25 k-points, spin-polarised): 82 s to 2.1 min each on 4 vCPUs (Intel Xeon).", "UppASD, classical Heisenberg Monte Carlo temperature scan with the model's ground state and spin waves (1 spin and 6 couplings per cell, supercells of some thousands of spins): 23 s on 16 vCPUs (AMD EPYC).", "Together these used 4.0 vCPU-hours."]}}